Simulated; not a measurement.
{"formula": "Ge3AsP2", "space_group": "C2/m", "property": "Seebeck coefficient against doping and temperature", "of": {"carriers": "holes"}, "method": {"name": "Boltzmann equation at a constant relaxation time, on r²SCAN's bands with spin–orbit coupling and without rVV10", "program": "The DFT code and BoltzTraP2 26.3.1", "known_error": "In our tests on 18 doped crystals with gaps under 1 eV in r²SCAN, it missed 76 measured coefficients by 24 μV/K in the median, and nine in ten by under 100. Our checks add no k-points between the lines that a note describes, so a value can occasionally be off by several times what they show, above all where many bands cross near an edge, as in a supercell."}, "notes": ["Each mass is that of one parabolic band with as many holes and the same conductivity or Seebeck coefficient. Those are of the holes alone, and count the undoped crystal's own among them.", "While one sign of carrier conducts, the coefficient depends on how the relaxation time changes with energy, and not on its length. The second set of values has scattering in proportion to the density of states, which in doped crystals missed measurements by more, nearly always falling short, and sometimes had the wrong sign.", "The highest power factor is sought among the dopings of 10¹⁷ to 10²¹ per cm³ that give the coefficient the carriers' own sign, and leave the Fermi level within 0.5 eV of the gap.", "Doping only moves the Fermi level in the static crystal's bands, which is crude at 10²¹ per cm³. Phonon drag and polarons are left out, and whether the crystal can be so doped or so heated isn't calculated."], "caution": "Some of these results are doubtful; see the notes after them.", "structure": {"cell": {"a": 15.792, "b": 3.677, "c": 9.457, "beta": 103.54}, "sites": [["Ge", "4i", 0.0686, 0, 0.0932], ["Ge", "4i", 0.2584, 0, 0.7122], ["Ge", "4i", 0.3699, 0, 0.5701], ["As", "4i", 0.032, 0, 0.3353], ["P", "4i", 0.3371, 0, 0.3158], ["P", "4i", 0.346, 0, 0.9484]], "relaxed_in": "r²SCAN+rVV10", "starting_structure": "a calculated one, made by putting other elements into a structure from the Materials Project or the Crystallography Open Database and relaxing it with the learned potential PET-OMat"}, "values": {"net_doping_per_cm3": [1e+18, 1e+19, 1e+20, 1e+21], "seebeck_coefficient_microvolt_per_K": {"300 K": [452, 258, 98, 15], "600 K": [539, 346, 161, 34], "900 K": [168, 377, 201, 54]}, "seebeck_coefficient_with_scattering_by_density_of_states_microvolt_per_K": {"300 K": [407, 212, 53, 1], "600 K": [494, 300, 128, 6], "900 K": [331, 350, 174, 17]}, "seebeck_coefficient_by_axis_microvolt_per_K": {"best conducting": {"300 K": [445, 250, 91, 13], "600 K": [532, 336, 153, 32], "900 K": [376, 377, 192, 50]}, "second": {"300 K": [498, 302, 132, 18], "600 K": [579, 388, 194, 38], "900 K": [52, 402, 230, 59]}, "third": {"300 K": [441, 242, 40, 25], "600 K": [446, 286, 83, 55], "900 K": [-523, 157, 128, 102]}}, "conductivity_over_relaxation_time_1e18_per_ohm_m_s": {"300 K": [0.075, 0.73, 6.3, 41], "600 K": [0.063, 0.62, 5.7, 41], "900 K": [0.14, 0.57, 5.3, 41]}, "conductivity_over_relaxation_time_by_axis_1e18_per_ohm_m_s": {"best conducting": {"300 K": [0.18, 1.8, 14, 74], "600 K": [0.14, 1.4, 12, 75], "900 K": [0.24, 1.2, 11, 75]}, "second": {"300 K": [0.032, 0.33, 4.1, 46], "600 K": [0.039, 0.4, 4.2, 46], "900 K": [0.12, 0.44, 4.4, 45]}, "third": {"300 K": [0.011, 0.11, 0.72, 1.6], "600 K": [0.0071, 0.067, 0.46, 1.6], "900 K": [0.052, 0.052, 0.34, 1.6]}}, "undoped_seebeck_coefficient_microvolt_per_K": {"600 K": -34, "900 K": -56}, "undoped_seebeck_coefficient_with_scattering_by_density_of_states_microvolt_per_K": {"600 K": 154, "900 K": 200}, "undoped_seebeck_coefficient_by_axis_microvolt_per_K": {"best conducting": {"600 K": 409, "900 K": 247}, "second": {"600 K": -259, "900 K": -196}, "third": {"600 K": -699, "900 K": -576}}, "undoped_conductivity_over_relaxation_time_1e18_per_ohm_m_s": {"600 K": 0.0058, "900 K": 0.13}, "undoped_conductivity_over_relaxation_time_by_axis_1e18_per_ohm_m_s": {"best conducting": {"600 K": 0.0085, "900 K": 0.18}, "second": {"600 K": 0.005, "900 K": 0.12}, "third": {"600 K": 0.004, "900 K": 0.074}}, "undoped_carriers_of_each_sign_per_cm3": {"600 K": 4.7e+16, "900 K": 1.1e+18}, "fermi_level_below_the_valence_band_top_eV": {"300 K": [-0.08, -0.01, 0.09, 0.47], "600 K": [-0.21, -0.09, 0.06, 0.46], "900 K": [-0.32, -0.18, 0.02, 0.45]}, "conductivity_mass_in_electron_masses": {"300 K": [0.38, 0.38, 0.45, 0.69], "600 K": [0.45, 0.45, 0.49, 0.69], "900 K": [0.5, 0.5, 0.53, 0.69]}, "seebeck_mass_in_electron_masses": {"300 K": [0.73, 0.72, 0.76, 0.5], "600 K": [0.73, 0.73, 0.73, 0.58], "900 K": [0.71, 0.71, 0.7, 0.61]}, "highest_power_factor_over_relaxation_time_1e10_W_per_m_K2_s": {"300 K": 6.5, "600 K": 15, "900 K": 22}, "doping_at_that_power_factor_per_cm3": {"300 K": 5e+19, "600 K": 1e+20, "900 K": 2e+20}, "seebeck_coefficient_at_that_power_factor_microvolt_per_K": {"300 K": 142, "600 K": 158, "900 K": 165}, "gap_of_these_bands_eV": 0.74}, "ground_state": {"method": "r²SCAN+rVV10", "program": "dft", "energy_above_hull_meV_per_atom": 1, "magnetic_order": "none"}, "notes_on_the_results": {"notes": ["The undoped crystal's own electrons and holes change the coefficient by 10 μV/K or more up to 10¹⁹ per cm³ at 900 K, and the second set's often at heavier doping and lower temperature too. Those values hang on the gap, and on giving electrons and holes the same relaxation time. r²SCAN usually makes a gap too narrow. HSE06 gives these bands a gap of 1.07 eV.", "The bands have a gap of 0.74 eV, against a gap of 0.75 eV without spin–orbit coupling.", "Within 0.3 eV of their top, the valence bands have maxima at the zone-boundary point k = (1, 0, −0.5) (one valley). Here k is in the reciprocal axes of the conventional cell. Valleys with a barrier of under 15 meV between them count as one. Where two bands cross, the interpolation can make the crossing look like a valley.", "The sums count the calculated bands' states within 1.2 eV of the band edges, with BoltzTraP2's limit on the Fermi function's argument (fd._FD_XMAX) set to 60. For the second set, our script finds the mean squared velocity at each energy in bins of 0.005 meV, on up to eight randomly shifted k-meshes.", "BoltzTraP2 interpolated the bands from 4,334 k-points that symmetry leaves distinct, and misses further points near the edges by about 1 meV. The crystal's lattice planes lie up to 9.2 Å apart, so each k-point near a band edge was put on a line of 16 across the zone, at right angles to those planes. As a check, the sums were repeated with lines of half as many, and with a Fourier series that is smoother from one line to the next, each time with other random shifts. That changes the given tables of Seebeck coefficients and conductivities by 4% or less, with a coefficient's size taken as at least 86 μV/K and at most 500.", "The undoped values hang on the gap, and the coefficient above all on the assumption that electrons and holes have the same relaxation time. At 600 and 900 K the two sets disagree even in its sign, so the bands alone don't settle it. At 600 K they hold only for a perfect crystal, since a real one's defects can outnumber so few carriers. At 300 K so few carriers cross the gap that they aren't given.", "The values without an axis are for grains of all orientations side by side. In so low a symmetry the axes are the conductivity's principal ones, which are found anew at each doping and temperature. It can conduct under 5% as well along the third as it does at best, so the coefficient there is of little use, and a few carriers of the other sign can set it.", "The remaining notes are on the crystal's structure and ground state.", "At its size, the gap in r²SCAN+rVV10 is typically 20 to 40% too narrow, by our tests, and can be under half the real one."]}, "run_times": {"this_property": ["r²SCAN single point, 2 runs (12 atoms): 6 s (36 k-points) and 15 s (150 k-points) on 4 vCPUs (AMD EPYC).", "r²SCAN single point with band energies, 2 runs (12 atoms, 108 k-points): 9 s (bands at 35 k-points) and 11 s (bands at 138 k-points) on 16 vCPUs (AMD EPYC).", "r²SCAN single point with band energies, 3 runs (12 atoms, 108 k-points): from 12 s (bands at 10 k-points) to 14 s (bands at 24 k-points) on 4 vCPUs (AMD EPYC), summing to 39 s.", "r²SCAN+SOC single point with band energies, 4 runs (12 atoms, 81 k-points): from 19 s (bands at 31 k-points) to 70 s (bands at 259 k-points) on 16 vCPUs (AMD EPYC), summing to 3.0 min.", "r²SCAN+SOC single point with band energies, 16 runs (12 atoms, 81 k-points): from 70 s (bands at 238 k-points) to 5.1 min (bands at 239 k-points) on 16 vCPUs (Intel Xeon), summing to 39 min.", "BoltzTraP2, band interpolation and Boltzmann transport, 2 runs (12 atoms, 9 bands): 77 s (2,184 irreducible k-points) and 4.2 min (4,334 irreducible k-points) on 16 vCPUs.", "BoltzTraP2, band interpolation and Boltzmann transport (12 atoms, 9 bands, 4,334 irreducible k-points): 2.9 min on 4 vCPUs (AMD EPYC).", "BoltzTraP2, band interpolation and search for valleys (12 atoms, 9 bands, 519 irreducible k-points): 16 s on 4 vCPUs (AMD EPYC).", "Together these used 13 vCPU-hours."]}}